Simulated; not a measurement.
{"formula": "Ca2LaSi6", "space_group": "P6/mmm", "property": "optical response and colour of a metal", "method": {"name": "r²SCAN", "program": "dft", "known_error": "In our tests on 21 metals, its reflectance near 633 nm missed the measured one by 4 percentage points in the median, but by 19 to 28 in copper, TiN and AuAl₂, and in an earlier test by 38 in VN."}, "notes": ["The spectrum is that of independent particles, without local fields or spin–orbit coupling. The free electrons' damping isn't calculated, but taken as 0.1 eV. The transitions between bands are smeared by 0.1 eV, and their lifetimes, which would smooth peaks and dips, are left out.", "A reflectance is a flat surface's at normal incidence, and the colour is that of its mirror reflection in daylight. They and ε are means over polarisations. The film is free-standing and has that mean ε, and the sunlight is AM1.5G. The sphere is far smaller than the wavelength, and a value for a range is a mean over photon energy.", "r²SCAN misplaces the f levels of La, so the transitions from or to them are unreliable.", "The lowest plasmon is taken as the first energy at which ε₁ rises through zero with an ε₂ under 2, or under 5 if that zero is sharp. The strongest peak of energy loss can lie far higher. Over 8 eV ε₁ often grazes zero, so the plasmon can be many eV wide, and another zero could have counted. Its energy hasn't been tested against measurement."], "values": {"unscreened_plasma_energy_of_free_electrons_eV": 5.13, "least_unscreened_plasma_energy_over_polarisations_eV": 3.28, "polarisation_of_plasmon_and_onset": "across c", "lowest_plasmon_eV": 14.32, "interband_onset_eV": null, "reflectance_percent": {"450 nm": 42, "550 nm": 58, "633 nm": 70, "650 nm": 71}, "permittivity_at_633_nm": {"ε1": -12, "ε2": 7.3}, "interband_ε2": {"0.5 eV": 95, "0.75 eV": 60, "1 eV": 46, "1.25 eV": 31, "1.5 eV": 16, "2 eV": 6.5, "3 eV": 9.3, "5 eV": 9.2}, "plasmonic_quality_−ε1/ε2_at_633_nm": 1.7, "colour_CIELAB": {"L*": 81, "a*": 6, "b*": 17, "C*": 18}, "sunlight_absorbed_by_an_opaque_piece_percent": 33, "daylight_through_a_10_nm_film_percent": 50, "width_of_hyperbolic_range_eV": 0.0, "absorption_of_a_small_sphere_in_water_um2_per_um3": {"400 to 700 nm": 23, "700 to 1350 nm": 4.3}, "mean_interband_ε2_from_800_to_2500_nm": 46}, "structure": {"cell": {"a": 7.073, "c": 4.348}, "sites": [["Ca", "2c", "1/3", "2/3", 0], ["La", "1a", 0, 0, 0], ["Si", "6k", 0.3343, 0, 0.5]], "relaxed_in": "r²SCAN", "starting_structure": "a calculated one from the Alexandria database"}, "ground_state": {"method": "r²SCAN", "program": "dft", "energy_above_hull_meV_per_atom": 72, "magnetic_order": "none"}, "notes_on_the_results": {"notes": ["The free electrons' plasma energy is 5.13 eV (5.8 across c and 3.3 along c). The plasmon is given for light polarised across c, where the crystal conducts best. With the transitions between bands, the lowest plasmon lies at 14.32 eV, where that polarisation's ε₁ rises through zero and ε₂, with the free electrons' part, is 0.19.", "Up to 8 eV, the mean ε₂ of the transitions between bands has a local peak of 11 at 4.2 eV. For light polarised across c, the ε₂ of the transitions between bands is already over 1 at 0.3 eV, the lowest energy that is looked at, so no onset is given. A clear window, in which it stays under 1 just above the plasmon, is looked for only where the plasmon lies under 5 eV.", "At 633 nm, by axis, ε is −18 + 7.9i across c and −1.8 + 6.1i along c. Depending on the polarisation, it reflects 84% across c and 42% along c, a contrast of 42 points.", "Between 0.5 and 5 eV, a small sphere of it in water absorbs with its most prominent peak at 2.44 eV, where its cross-section for each volume is 31 μm² per μm³ and ε is −5.0 + 6.5i for the polarisation that absorbs most. By 5 eV that cross-section has risen further, to 56. The sphere's plasmon needs ε₁ near −3.5 and a small ε₂.", "From 2.12 eV to 4.48 eV, ε₁ is negative for one polarisation and positive for another, and that is the widest of several such stretches. But to count as hyperbolic it has to be larger in size than ε₂ in both, and no such range is 0.05 eV wide. Within that stretch it comes nearest at 2.44 eV, where ε is −5.0 + 6.5i across c and 3.6 + 4.6i along c."]}, "run_times": {"this_property": ["r²SCAN single point with independent-particle optics (9 atoms, 360 k-points, 106 bands, k·p interpolation between the k-points): 1.9 min on 4 vCPUs (Intel Xeon)."]}}